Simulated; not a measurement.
{"formula": "Ca2PdO4", "space_group": "Pbam", "property": "point defect", "of": {"defect": "Li on Ca's site"}, "method": {"name": "r²SCAN supercell at one k-point, searched from several starting structures in PBEsol, corrected for its size, and set against HSE06's band edges", "program": "VASP 6.6.1, with our DFT code for the band edges and the permittivity, and pydefect 0.10.1 for the correction", "known_error": "Twenty-four acceptors' levels were 0.26 eV from measured ones on average, and mostly too deep, and localised holes were up to 0.8 eV too deep; formation energies were 0.5 eV off for Schottky and Frenkel pairs, nearly all in halides, and a like calculation of neutral oxygen vacancies was 0.8 eV off."}, "notes": ["Charges from +1 to −1 were calculated, in a supercell of 84 atoms whose images lie 11.0 Å apart. There, at one mean-value k-point, away from Γ, VASP relaxed ten defect structures with PBEsol, and then, with r²SCAN, the best at each charge that the defect held. A relaxation stops, often at its first step in the second functional, once it is predicted to gain under 4 meV more in the first or 8 meV in the second, and that gain is counted. One that runs out of steps may have up to 50 meV left. The size correction (after Kumagai and Oba) uses a static permittivity of 11.3 to 13.7 by axis.", "Only the nearest neighbours are listed, so longer bonds may be left out. In such a compound of Pd, HSE06's gap may be too wide as well as too narrow, and the levels' depths err with it. The edges' error also passes into the formation energies of charged states, and of those with a shallow or localised carrier."], "caution": "Some of these results are doubtful; see the notes after them.", "structure": {"cell": {"a": 5.756, "b": 9.422, "c": 3.204}, "sites": [["Ca", "4g", 0.0825, 0.3151, 0], ["Pd", "2b", 0, 0, 0.5], ["O", "4g", 0.213, 0.0488, 0], ["O", "4h", 0.1334, 0.8029, 0.5]], "relaxed_in": "r²SCAN", "starting_structure": "a calculated one from the Open Quantum Materials Database"}, "values": {"host_band_gap_eV": 2.44, "stable_charges": [0, -1], "further_charges_may_be_stable": true, "transition_levels": [{"charges": "0/-1", "above_valence_band_eV": 0.47, "below_conduction_band_eV": 1.97, "kind": "hole localised at the defect"}], "formation_energy_with_fermi_level_at_valence_band_top_eV": {"+1": 1.9, "0": 1.65, "-1": 2.12}, "formation_energy_with_fermi_level_in_mid_gap_eV": 0.91, "growth_for_these_energies": {"chemical_potentials_from_elements_at_0_K_eV": {"Li": -3.03, "Ca": -5.9}, "in_equilibrium_with": ["solid Ca₄PdO₆ from the Materials Project", "solid CaPd₃O₄ from the Materials Project", "solid Li₂PdO₃ from the Materials Project"]}, "unpaired_electrons": {"0": 1, "-1": 0}, "capture_of_a_carrier": {"charge_before": 0, "captures": "electron", "zero_phonon_line_eV": 1.97, "relaxation_energy_eV": 0.46, "mean_phonon_energy_meV": 63, "huang_rhys_factor": 7.4, "classical_barrier_to_nonradiative_capture_eV": 1.21, "emission_peak_if_radiative_eV": 1.5, "emission_width_at_300_K_eV": 0.44}}, "ground_state": {"method": "r²SCAN", "program": "our DFT code", "energy_above_hull_meV_per_atom": 0, "magnetic_order": "none"}, "notes_on_the_results": {"notes": ["Aligned by the mean electrostatic potential, HSE06's valence-band top lies 0.99 eV below r²SCAN's, and its conduction-band bottom 0.42 eV above r²SCAN's, whose gap is 1.03 eV with the supercell's settings. Unless it is said below, a deep level stays put while those edges move, so its depth changes by that edge's shift.", "At the level (0/−1) the hole is localised on and around one Pd (one with 6 O neighbours). Its energy is taken from the orbital that it empties, in the distorted cell with that orbital filled, since r²SCAN would spread it out, and moves with the valence-band top from r²SCAN to HSE06. It isn't known whether the defect can turn positive, since no starting structure put a second hole into the first one's distortion.", "At a charge of −1, it has 5 O at 2.12 to 2.22 Å, where Ca had 7 O at 2.29 to 2.62 Å (of which 2 O are now 2.99 Å away), and lies 0.6 Å off the site. At a charge of 0 the defect has the localised hole. 38% of its orbital is on one Pd, with 40% in all on two O nearby. The Pd's 6 bonds to O, of 2.01 to 2.09 Å, shorten by between 0.00 and 0.08 Å. Farther out, one Li at 3.53 Å moves most, by 0.20 Å outwards.", "At a charge of +1 it or the atoms near it can rearrange, but the best such structure that was found misses being stable by 0.25 eV where it comes nearest: it has 6 O at 1.90 to 2.68 Å, where Ca had 7 O at 2.29 to 2.62 Å (of which 1 O is now 2.79 Å away), and lies 0.5 Å off the site, and one O atom has moved 1.1 Å towards the defect's site, and two O have formed a bond of 1.57 Å.", "By these energies the crystal can't form from O₂ at 1000 K and 1 bar (−1.10 eV for O), so the growth that needs the least of that gas is taken, whether or not it is the best.", "At a charge of 0 the defect can capture an electron from the conduction-band bottom, which frees 1.97 eV. The atoms then move, by 1.2 amu^½ Å in mass-weighted distance, and give 0.46 eV to phonons, so the emission peaks at 1.50 eV. Of that relaxation, 0.17 eV is the correction for the cell's size, mostly for the ions' polarisation beyond it. The motion and its forces are only those within the cell. By the forces that set off that motion, the phonons' mean energy is 63 meV, and so the Huang–Rhys factor is 7.4. That makes the band 0.40 eV wide at half its height in the cold, and 0.44 eV at 300 K. The two states' parabolas cross 1.2 eV up, which is the classical barrier to capture without light. Any error in HSE06's gap passes into these energies. Stiff modes rule the phonons' mean energy, so the Huang–Rhys factor is a lower bound. The electron is taken from its band's edge, though by this method it first traps itself in this crystal, by 0.42 eV, which would lower the zero-phonon line by as much. In our tests in GaN, this method's emission peaks were 0.15 to 0.9 eV too low.", "With the Fermi level less than 0.31 eV below the conduction-band bottom its energy is below zero, so it would form until it had pushed the Fermi level back.", "The remaining notes are on the crystal's structure and ground state.", "In our tests on compounds of Rh, Ir, Pd, Pt or Au with oxygen or a halogen, so narrow a gap in r²SCAN was typically 45 to 65% narrower than HSE06's, which may itself be too wide."]}, "run_times": {"this_property": ["Our DFT code, r²SCAN single point (14 atoms, 60 k-points): 8 s on 4 vCPUs (AMD EPYC).", "Our DFT code, HSE06 single point with band energies (14 atoms, 135 k-points, bands at 3 k-points): 88 s on 16 vCPUs (AMD EPYC).", "Our DFT code, r²SCAN single point with band energies (14 atoms, 135 k-points, bands at 4 k-points): 10 s on 4 vCPUs (AMD EPYC).", "Our DFT code, r²SCAN DFPT Γ-point phonons, permittivity and Born charges with their ground state (14 atoms, 120 k-points, further k-points of its own for the field's response): 54 s on 16 vCPUs (AMD EPYC).", "pydefect, finite-size charge corrections, 18 runs: 2 to 3 s each on 4 vCPUs, summing to 38 s.", "Its runs, timed or not, include those on the perfect crystal, and any on an element, but not those behind its hull of competing phases."]}}